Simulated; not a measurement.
{"property": "capture of carriers at a defect's level", "host": "fluorite CaF₂", "formula": "CaF2", "space_group": "Fm-3m", "defect": "Y on a site of Ca", "symbol": "Y_Ca", "level": "(+1/0)", "series": ["Capture at the levels of Y_Ca in fluorite CaF₂", "Capture at the (+1/0) level of Y_Ca in fluorite CaF₂, alone and with a neighbouring defect", "Capture at the (+1/0) level of defects on a site of Ca in fluorite CaF₂", "Capture at the (+1/0) level of Y on a cation's site, in several hosts"], "method": "Every value is calculated by DFT, and not measured, in our plane-wave PAW DFT code. Each is under its method's name: the screened hybrid HSE06; DD-r²SCAN, which is r²SCAN with a share of 1/ε∞ = 0.456 of unscreened exact exchange; the middle-range hybrid HISS; or plain r²SCAN, whose gap is too narrow. The cell has 120 sites, on r²SCAN's lattice, with one mean-value k-point and smooth cutoffs centred on 510 eV (HSE06 and HISS) and 570 eV (DD-r²SCAN and r²SCAN). Each charge's start came from a search of many sites, shapes and spins in r²SCAN and HSE06, on an earlier build. HSE06 relaxed those starts. To find two states that a downhill path joins, one charge's structure is then given the other charge and relaxed. Each method relaxed both states at those spins, and followed each along the line through the minima, with closed shells kept unpolarised. Lower electronic states were searched for at both minima's structures, and not at the other points. The points take a looser SCF tolerance than the default, which moved a test's energy by under 0.2 meV. Where the carrier leaves its orbital on the defect, the difference of the two curves is extended as a straight line. Levels have Kumagai and Oba's correction (Phys. Rev. B 89, 195205), and count from that method's own band edges. The ions beyond the cell are added, as a second vibration that a point charge displaces, to the relaxation energies, Huang–Rhys factors, light, barriers and cross-sections. Cross-sections follow Alkauskas, Yan and Van de Walle (Phys. Rev. B 90, 075202), on each method's anharmonic curves. All take HSE06's electron–phonon coupling with the bands within 26 meV of the edge, uncorrected for the cell's charge, and a point charge's Sommerfeld factor at HSE06's harmonic mean mass. That analysis is by our own code. There is no spin–orbit coupling, dispersion term, vibrational entropy or narrowing of the gap by vibrations.", "lab_check": {"result": "This kind missed most of the marks that were set before it was compared with measurements. Only its levels passed. The figures are HSE06's, mostly for Si, Ge and GaN, and no gate oxide or silicon nitride was checked.", "levels": "Passed in HSE06 and DD-r²SCAN, and missed in the other two. 55 of 57 were found, and missed by 0.13 eV on average (10% of the gap), and by up to 0.67. DD-r²SCAN's missed by 0.13, HISS's by 0.18 and r²SCAN's by 0.28. Differences within a host missed by 0.14 eV, which is 90% of their mean size, though those over 0.2 eV had the right sign in 93% of pairs. The only three in oxides (Ga₂O₃ and ZnO) were all about 0.4 eV too shallow (34 to 71% of their depth). HSE06's gaps of GaN and AlN are 8% too narrow, and the other hybrids' 5 to 16% too wide. Oxides' gaps may be further off.", "relaxation_energies": "Missed. 20 were too large by 0.17 eV on average (53% of the measured mean), as an offset and not a factor, and the other hybrids' were larger still. In GaN about 0.07 eV of that comes from how the measured ones are defined. Changes within a host were good to 28%, and those over 0.1 eV had the right sign in 96% of pairs. Ten phonon energies were 37% too low, largely as they leave out the ions beyond the cell.", "light": "Missed. All 16 energies were too low, by 0.45 eV on average (17%; DD-r²SCAN's missed by 12% and HISS's by 11%) and by up to 1.3 in ZnO, though changes over 0.2 eV within a host all had the right sign. Ten widths in GaN were within 11% on average, but their order was unreliable.", "cross_sections": "Missed badly. 30 of 44 got a value. The 16 that release under three times their relaxation energy were off by a median factor of 10, and by up to 10⁵. The other 14 were off by a median factor of about 6,000, and by up to 10¹⁰ or more, nearly all too low, as were all 7 at attractive centres.", "barriers": "Missed. The cross-sections' own had a value for only 11, which missed by 0.02 eV on average, or as much as their size. Of the 16 classical barriers on the curves, 8 were under 0.1 eV, and the rest were 0.12 to 2.3 eV. So a high barrier or a small cross-section here doesn't show that the real capture is slow."}, "known_error": "A random sample, of 69 levels of 25 defects, was repeated in HSE06 in a cell about twice as large, at one k-point. In gaps over 2 eV the levels moved by 0.3% of the gap on average, the relaxation energies by 1.5% of their mean and the barriers by 5% of theirs. In narrower gaps those were 1.3%, 7% and 27%, the last mostly in a few cases. Cross-sections typically moved under twofold, but at worst by over 10⁵ (in Ge). By the later, fuller set of those repeats, about one in nine distances between the minima, and one in seven Huang–Rhys factors, moved by 10% or more. Searching 26 crossings in all coordinates changed their barriers by about 20% of their mean, and lowered 5 by over 0.1 eV. In a small cell, VASP's HSE06 repeated 172 sums of the two relaxation energies to 0.3% of their mean in the wider gaps, and to 0.5% in the narrower. In one more it ended in another electronic state, and was 55% higher. A barrier that rests on an extended curve is rough. Searching 61 defects again, with three times the random moves, found a lower state at 7 of their 183 stable charges (4%).", "definitions": "Q is the mass-weighted distance along the straight line from the higher charge's minimum (x = 0) to the lower's (x = 1). A charge's relaxation energy is its energy at the other's structure above its own minimum. Its phonon energy is from the cell's curvature along Q about that minimum, and its Huang–Rhys factor counts the phonons in its relaxation. A barrier on the curves is the least classical energy at which the two states meet, with the carrier at its band's edge. Tunnelling or a crossing off the line can make a real activation energy far lower, and a repulsive centre's field adds to it. Marcus's is (released − λ)²/4λ, for the mean relaxation energy λ, where the two are within twofold. A capture is inverted if it releases more than the final charge's relaxation energy. Light's energies are vertical ones, between the level and that band's edge. They're given where they lie in the gap and both charges keep the carrier on the defect, and don't show that it glows. A width is at half height, for a Gaussian. It takes one vibration along the line for all those in the cell, and so is narrower than they would give wherever soft and stiff ones both take part. A cross-section is for direct capture by many phonons alone, into one final structure, and is the coefficient over √(3kT/m), with the density-of-states mass. It leaves out capture through excited or hydrogen-like states, other vibrations, Auger capture and light, so a real one can be far larger. The carrier is taken to be in its band, though many oxides trap holes by themselves. A host's atom between the sites, with an empty site beside it, has sometimes just swung aside by about 1 Å, with its bonds whole. A small v is a vacancy.", "notes_with_values_in_HSE06_unless_they_name_another_method": ["Some of these results are doubtful; see the notes after them."], "band_gap_eV": {"HSE06": 9.44, "DD-r²SCAN": 12.76, "HISS": 10.6, "r²SCAN": 8.03}, "level_above_valence_band_eV": {"HSE06": 8.88, "DD-r²SCAN": 11.31, "HISS": 9.89, "r²SCAN": 7.65}, "distance_between_the_minima_u½Å": {"HSE06": 2.59, "DD-r²SCAN": 2.7, "HISS": 2.63, "r²SCAN": 2.49}, "longest_move_of_an_atom_Å": {"HSE06": 0.17, "DD-r²SCAN": 0.19, "HISS": 0.18, "r²SCAN": 0.17}, "part_of_each_relaxation_energy_from_ions_beyond_the_cell_eV": 0.56, "states": [{"charge": 1, "net_spin_μB": 0, "structure_in_HSE06": "One Y lies on an 8-fold site of Ca, with 8 F at 2.27 Å.", "relaxation_energy_eV": {"HSE06": 1.78, "DD-r²SCAN": 1.91, "HISS": 1.84, "r²SCAN": 1.68}, "phonon_energy_meV": {"HSE06": 39, "DD-r²SCAN": 40, "HISS": 40, "r²SCAN": 39}, "Huang_Rhys_factor": {"HSE06": 41.0, "DD-r²SCAN": 43.0, "HISS": 42.0, "r²SCAN": 38.0}}, {"charge": 0, "net_spin_μB": 1, "structure_in_HSE06": "One Y lies on an 8-fold site of Ca, with 8 F at 2.30 to 2.39 Å.", "relaxation_is_a_rough_one_from_an_extended_curve_in": "HSE06, DD-r²SCAN, HISS and r²SCAN", "relaxation_energy_eV": {"HSE06": 1.55, "DD-r²SCAN": 1.68, "HISS": 1.67, "r²SCAN": 1.35}, "phonon_energy_meV": {"HSE06": 37, "DD-r²SCAN": 38, "HISS": 38, "r²SCAN": 36}, "Huang_Rhys_factor": {"HSE06": 36.0, "DD-r²SCAN": 39.0, "HISS": 39.0, "r²SCAN": 31.0}}], "electron_capture": {"reaction": "Y_Ca(+1) + e⁻ → Y_Ca(0)", "centre": "attractive", "energy_released_eV": {"HSE06": 0.56, "DD-r²SCAN": 1.45, "HISS": 0.71, "r²SCAN": 0.38}, "barrier_rests_on_an_extended_curve_in": "HSE06, DD-r²SCAN, HISS and r²SCAN", "barrier_on_the_curves_eV": {"DD-r²SCAN": 0.01}, "Marcus's_barrier_eV": {"HSE06": 0.18, "DD-r²SCAN": 0.02, "HISS": 0.16, "r²SCAN": 0.21}, "absorbed_light_that_frees_the_carrier_eV": {"HSE06": 2.35, "DD-r²SCAN": 3.36, "HISS": 2.55, "r²SCAN": 2.06}, "doubts_on_the_cross_section": "An attractive centre often captures much faster through its hydrogen-like states. A value over 7.8e-14 cm² passes what s-wave scattering allows at 300 K, so it only shows that the capture is very fast.", "direct_multiphonon_cross_section_at_300_K_cm²": {"HSE06": 3.3e-15, "DD-r²SCAN": 1.3e-12, "HISS": 7.6e-15, "r²SCAN": 1.3e-15}, "its_range_among_the_hybrids_in_decades": 2.6, "in_HSE06": {"coupling_eV_per_u½Å": 0.11, "coupling_taken_at": "Y_Ca(0)", "Sommerfeld_factor_at_300_K": 17.0, "coefficient_at_300_K_cm³_per_s": 5.1e-08, "cross_section_cm²": {"150 K": 5.3e-16, "450 K": 9.1e-15}, "its_activation_energy_near_300_K_eV": 0.07}}, "hole_capture": {"reaction": "Y_Ca(0) + h⁺ → Y_Ca(+1)", "centre": "neutral", "energy_released_eV": {"HSE06": 8.88, "DD-r²SCAN": 11.31, "HISS": 9.89, "r²SCAN": 7.65}, "barrier_on_the_curves_eV": {"HSE06": "over 2.5", "DD-r²SCAN": "over 2.5", "HISS": "over 2.5", "r²SCAN": "over 2.5"}, "Marcus's_barrier_eV": {"HSE06": "over 2.5", "DD-r²SCAN": "over 2.5", "HISS": "over 2.5", "r²SCAN": "over 2.5"}, "emitted_light_eV": {"HSE06": 7.1, "DD-r²SCAN": 9.4, "HISS": 8.05, "r²SCAN": 5.97}, "its_width_at_0_K_eV": {"HSE06": 0.68, "DD-r²SCAN": 0.69, "HISS": 0.68, "r²SCAN": 0.66}, "doubts_on_the_cross_section": "In HSE06 the capture releases over three times its relaxation energy, where one vibration gives far too little, and other routes usually take over. The coupling along the line is very weak, as it is where symmetry forbids it, so other vibrations, or a band just past the edge, may carry the capture.", "direct_multiphonon_cross_section_at_300_K_cm²": {"HSE06": "under 1e-24", "DD-r²SCAN": "under 1e-24", "HISS": "under 1e-24", "r²SCAN": "under 1e-24"}, "in_HSE06": {"coupling_eV_per_u½Å": 0.0005, "coupling_taken_at": "Y_Ca(0)", "Sommerfeld_factor_at_300_K": 1.0}}, "agreement_between_methods": {"the_level_lies": {"in the gap's upper half": "HSE06, DD-r²SCAN, HISS and r²SCAN"}, "the_lower_barrier_on_the_curves_is": {"the electron's": "HSE06, DD-r²SCAN, HISS and r²SCAN"}, "the_electron's_capture_is": {"not inverted": "HSE06, DD-r²SCAN, HISS and r²SCAN"}, "the_hole's_capture_is": {"inverted": "HSE06, DD-r²SCAN, HISS and r²SCAN"}, "range_of_λ_among_the_hybrids_as_percent_of_its_mean": 7}, "atoms_in_HSE06": {"orbital_that_takes_the_carrier": "By Löwdin's projections at x = 0.5 and one k-point, which can make like atoms differ, it has 58% on Y1 (mostly d), and 5% on the half of the atoms that is furthest from the defect.", "bonds_and_near_distances_that_change_most_Å_from_+1_to_0": ["Ca7–F7 2.421 → 2.285", "Ca1–F3 2.421 → 2.285", "Ca6–F4 2.419 → 2.285", "Ca2–F1 2.418 → 2.284", "F5–Y1 2.271 → 2.392", "F6–Y1 2.271 → 2.392"], "columns": "atom | place at x = 0, in Å from the defect's middle | move to x = 1, in Å | moments at x = 0 and 1, in μB | Bader charges likewise", "nearest_atoms": ["Y1 | 0.00 0.00 0.00 | 0.00 0.15 0.00 | 0.00 0.41 | 2.44 1.92", "F1 | -1.31 1.31 1.31 | -0.12 -0.04 0.12 | 0.00 0.04 | -0.85 -0.87", "F2 | 1.31 -1.31 -1.31 | 0.03 0.00 -0.03 | 0.00 0.01 | -0.85 -0.86", "F3 | 1.31 1.31 -1.31 | 0.12 -0.05 -0.12 | 0.00 0.04 | -0.85 -0.87", "F4 | -1.31 1.31 -1.31 | -0.12 -0.04 -0.11 | 0.00 0.04 | -0.85 -0.87", "F5 | -1.31 -1.31 1.31 | -0.03 0.00 0.03 | 0.00 0.01 | -0.85 -0.86", "F6 | 1.31 -1.31 1.31 | 0.03 0.00 0.03 | 0.00 0.01 | -0.85 -0.86", "F7 | 1.31 1.31 1.31 | 0.12 -0.05 0.11 | 0.00 0.04 | -0.85 -0.87", "F8 | -1.31 -1.31 -1.31 | -0.03 0.00 -0.03 | 0.00 0.01 | -0.85 -0.86", "Ca1 | 2.75 0.00 -2.75 | 0.01 -0.02 -0.01 | 0.00 0.00 | 1.71 1.71", "Ca2 | -2.75 0.00 2.75 | -0.01 -0.02 0.01 | 0.00 0.00 | 1.71 1.71", "Ca3 | -2.75 2.75 0.00 | 0.07 -0.03 0.00 | 0.00 0.07 | 1.71 1.70", "Ca4 | 0.00 2.75 -2.75 | 0.00 -0.03 0.07 | 0.00 0.07 | 1.71 1.70", "Ca5 | 0.01 2.75 2.75 | 0.00 -0.03 -0.07 | 0.00 0.07 | 1.71 1.70", "Ca6 | -2.75 0.00 -2.75 | -0.02 -0.02 -0.01 | 0.00 0.00 | 1.71 1.71", "Ca7 | 2.75 0.00 2.75 | 0.01 -0.02 0.01 | 0.00 0.00 | 1.71 1.71", "Ca8 | 2.75 2.75 0.00 | -0.07 -0.03 0.00 | 0.00 0.07 | 1.71 1.70"]}, "curves_in_HSE06": {"columns": "x | Q in u½Å | the cell's energy in eV above its own minimum, of Y_Ca(+1) | of Y_Ca(0). Brackets mark a point that the curve leaves out, as one charge's electrons are changing their state there or before it, and a dash one that wasn't obtained.", "points": ["-1.41 | -3.67 | 2.612 | (3.039)", "-1.05 | -2.72 | 1.408 | (1.870)", "-0.69 | -1.80 | 0.605 | (1.096)", "-0.34 | -0.88 | 0.142 | (0.651)", "0.00 | 0.00 | 0.000 | (0.510)", "0.25 | 0.65 | 0.077 | (0.445)", "0.50 | 1.30 | 0.306 | 0.248", "0.75 | 1.95 | 0.687 | 0.067", "1.00 | 2.59 | 1.219 | 0.000", "1.37 | 3.54 | 2.270 | 0.155", "1.72 | 4.45 | 3.581 | 0.609", "2.07 | 5.38 | 5.247 | 1.407", "2.45 | 6.35 | 7.323 | 2.607"]}, "host_crystal": {"primitive_cell_Å": ["2.7193 -2.7193 0.0000", "-2.7193 0.0000 -2.7193", "2.7193 2.7193 0.0000"], "supercell_matrix": [[-4, -3, -1], [-2, 2, 1], [-2, -3, -4]], "nearest_image_Å": 12.8, "means_over_directions_in_r²SCAN": {"optical_permittivity": 2.19, "static_permittivity": 7.24, "mean_longitudinal_optical_phonon_meV": 59}, "masses_of_one_band_and_valley_in_HSE06": {"electron": {"density_of_states": 0.55, "harmonic_mean": 0.55}, "hole": {"density_of_states": 3.4, "harmonic_mean": 1.9}}}, "notes_on_the_results": {"notes_with_values_in_HSE06_unless_they_name_another_method": ["Y_Ca(0) is never the lowest charge (a negative U), by at least 0.07 eV: +1 and -1 are equal at 8.80 eV from the valence band's edge."]}, "run_times": ["HSE06 relaxation and search for lower electronic states in our DFT code, 3 runs (120 atoms): 16 to 21 s each on one H100.", "HSE06 in our DFT code: both charges' relaxations, the points of both curves, and the searches for lower electronic states (120 atoms): 129 s on one H100.", "HSE06 relaxation of the perfect supercell, and band edges in the primitive cell, in our DFT code (120 atoms): 10 s on one H100.", "HSE06 electron–phonon couplings with the band edges in our DFT code (120 atoms): 98 s on one H100.", "DD-r²SCAN in our DFT code: both charges' relaxations, the points of both curves, and the searches for lower electronic states (120 atoms): 247 s on one H100.", "DD-r²SCAN relaxation of the perfect supercell, and band edges in the primitive cell, in our DFT code (120 atoms): 18 s on one H100.", "HISS in our DFT code: both charges' relaxations, the points of both curves, and the searches for lower electronic states (120 atoms): 253 s on one H100.", "HISS relaxation of the perfect supercell, and band edges in the primitive cell, in our DFT code (120 atoms): 21 s on one H100.", "r²SCAN in our DFT code: both charges' relaxations, the points of both curves, and the searches for lower electronic states (120 atoms): 830 s on 32 vCPUs (AMD EPYC 9755).", "r²SCAN relaxation of the perfect supercell, and band edges in the primitive cell, in our DFT code (120 atoms): 43 s on 32 vCPUs (Intel Xeon)."]}